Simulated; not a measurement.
{"formula": "BaSr2In2O6", "space_group": "I4/mmm", "property": "refractive index and optical absorption", "method": {"name": "r²SCAN by independent particles, moved to HSE06's gap, without excitons, local fields, phonons or spin–orbit coupling", "program": "dft", "known_error": "In our tests on 54 crystals with direct gaps over 1.2 eV, it missed the refractive index measured below the gap by 3% on average, while Abbe numbers were about a quarter too high, and absorption near the edge was often only half the measured."}, "notes": ["The onsets share the error of HSE06's gap. In our tests on 31 oxides and halides of Zn, Cd, Ga, In, Ge, Sn or Sb, HSE06's gap was nearly always narrower than the measured one, by 0.55 eV on average.", "The remaining notes are on the crystal's structure and ground state.", "Another structure of this formula, one from the Materials Project in space group I4mm, lies 40 meV per atom below the crystal.", "The gap of an oxide of Zn, Cd, In or tetravalent Sn in r²SCAN is often half the real one."], "caution": "Some of these results are doubtful; see the notes after them.", "values": {"refractive_index_at_long_wavelengths": 1.94, "electronic_permittivity": 3.76, "refractive_index_at_589_nm": 2.01, "refractive_index_at_589_nm_by_polarisation": {"across c": 2.03, "along c": 1.98}, "birefringence_at_long_wavelengths": 0.028, "birefringence_at_589_nm": 0.043, "abbe_number": null, "onset_of_direct_absorption_at_1_per_μm_eV": 2.89, "onset_above_band_gap_eV": 0.78, "onset_of_direct_absorption_at_10_per_μm_eV": 4.62, "direct_absorption_at_589_nm_per_μm": 0, "efficiency_of_an_ideal_solar_cell_0.5_μm_thick_by_direct_absorption_percent": 4.0}, "structure": {"cell": {"a": 4.158, "c": 20.991}, "sites": [["Ba", "2a", 0, 0, 0], ["Sr", "4e", 0, 0, 0.1842], ["In", "4e", 0, 0, 0.3939], ["O", "4e", 0, 0, 0.2962], ["O", "8g", 0, 0.5, 0.0875]], "relaxed_in": "r²SCAN", "starting_structure": "a calculated one from the Open Quantum Materials Database"}, "ground_state": {"method": "r²SCAN", "program": "dft", "energy_above_hull_meV_per_atom": 86, "magnetic_order": "none"}, "notes_on_the_results": {"notes": ["Every transition is moved up by 0.89 eV, which makes the least direct gap 2.86 eV, as in HSE06. The band gap in HSE06 is 2.11 eV, and without phonons nothing is absorbed between the two.", "The transition across r²SCAN's least direct gap, at Γ, is allowed: its Kane energy 2|p|²/m is 1.64 eV, as a mean over polarisations (2.5 across c and 0.00 along c). That is summed over the 2 transitions within about 0.03 eV of the lowest. Another strong transition lies only 0.08 eV higher, and isn't counted.", "The polarisations' onsets lie close together: their spread, from where one reaches 1 per μm to where all do, is 0.07 eV.", "Up to 10 eV, the mean ε₂, smoothed by 0.1 eV, has peaks of 1.1 at 3.3 eV, 1.8 at 5.5 eV, 4.4 at 7.8 eV and 3.7 at 9.2 eV.", "The mean index rises by 0.0745 from 656 to 486 nm, for an Abbe number of 13.6, which doesn't count, since with phonons the crystal would absorb some of that light across its indirect gap.", "Sunlight (AM1.5G) offers 12.3 mA/cm² above the band gap of 2.11 eV, of which a film 500 nm thick on a mirror, with no reflection at its front, absorbs 2.5 by direct transitions. With only the radiative loss of a perfect absorber with that gap, a film's efficiency would be 4.0%. With so indirect a gap a real film also absorbs with a phonon's help, as silicon does, and could be far more efficient."]}, "run_times": {"this_property": ["HSE06 single point with band energies (11 atoms, 147 k-points, bands at 3 k-points): 20 s on 16 vCPUs (AMD EPYC).", "r²SCAN single point with independent-particle optics (11 atoms, 100 k-points, 50-point k-mesh for the optics, 99 bands, k·p interpolation between the k-points): 36 s on 4 vCPUs (AMD EPYC).", "r²SCAN single point with independent-particle optics (11 atoms, 100 k-points, 1 k-point for the optics, 32 empty bands): 11 s on 4 vCPUs (AMD EPYC).", "Together these used 8.5 vCPU-minutes."]}}